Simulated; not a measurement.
{"formula": "Nb2B3", "space_group": "Cmcm", "property": "barrier to an atom's migration", "of": {"atom": "B", "mechanism": "interstitial", "path": "the easiest"}, "method": {"name": "r²SCAN in a supercell, on paths from nudged elastic bands in the learned potential PET-OMat", "program": "The DFT code, with UPET 0.3.1 and ASE 3.30 for the paths"}, "notes": ["The barrier is the least energy, above the lowest form of one isolated interstitial, at which the hops that were found join into an endless path. The energy to make the interstitial, its binding to other defects, and zero-point motion are left out.", "The potential's own figures, the hops' lengths and the size corrections come from structures that the learned potential PET-OMat relaxed and DFT didn't. The potential was trained on PBE.", "Each energy has its own size correction, for the strain between the defect and its periodic copies, which the potential finds in a cell of 270 atoms.", "Within one search, any second potential only recalculates the energies, with no atom moved, and its figures aren't given here.", "Fixed settings of DFT's correction of a hop: it takes up to 10 quasi-Newton steps, which start from the potential's force constants and move no atom over 0.2 Å. They end once the next is predicted to change the energy by under 0.02 eV, or 0.06 after the last that is allowed, and that change is added. A saddle whose first forces reach 0.15 eV/Å (rms) is also tested by a step off it, if any step is left."], "values": {"barrier_eV": 1.68, "path_crosses_the_crystal": "along c", "hops_calculated_in_DFT": [{"between": "form A and form B", "length_Å": 1.56, "direction": "along c", "saddle_above_the_lowest_form_eV": 1.68}, {"between": "form B and form B", "atoms_move_by_Å": [1.82, 1.82], "saddle_above_the_lowest_form_eV": 2.06}], "neighbours_of_the_moving_atom": {"at_the_limiting_saddle": "1 B at 1.62 Å and 3 Nb at 1.99 to 2.04 Å", "nearest_other_atom_there": "B at 2.18 Å", "nearest_B_there_had_they_not_moved": "1.37 Å"}, "size_correction_in_the_barrier_eV": 0.04, "by_the_learned_potential_alone": {"barrier_eV": 1.45, "energies_along_the_limiting_hop_without_size_correction_eV": [0.01, 0.2, 0.97, 1.41, 1.01, 0.45, 0.36], "limiting_hop_bows_by_Å": 0.0}}, "structure": {"cell": {"a": 3.308, "b": 19.487, "c": 3.128}, "sites": [["Nb", "4c", 0, 0.0689, 0.25], ["Nb", "4c", 0, 0.7975, 0.25], ["B", "4c", 0, 0.3844, 0.25], ["B", "4c", 0, 0.477, 0.25], ["B", "4c", 0, 0.6652, 0.25]], "relaxed_in": "r²SCAN", "starting_structure": "a calculated one from the Materials Project"}, "ground_state": {"method": "r²SCAN", "program": "dft", "energy_above_hull_meV_per_atom": 0, "magnetic_order": "none"}, "notes_on_the_results": {"notes": ["The supercell has 90 atoms and repeats every 9.4 Å, with the crystal's lattice held. The interstitial is neutral, since the crystal is a metal. PET-MAD was tried first, but didn't reach the saddle of a hop that might decide the barrier.", "As the potential relaxes it, without DFT, the interstitial can rest in several forms. Form A is at (0.00, 0.72, 0.25), with 1 B at 1.51 Å and 1 Nb at 1.91 Å. Form B, which is 0.44 eV higher, is at (0.50, 0.21, 0.75), with 3 B at 1.77 to 1.83 Å and 4 Nb at 1.99 to 2.25 Å.", "For the interstitial, DFT's energy is that of a structure which the potential relaxed and DFT didn't, since DFT's forces on it were already small.", "On the potential's interstitial and saddle, r²SCAN found forces of 0.11 eV/Å (rms). Relaxing the saddle in r²SCAN moved atoms by up to 0.06 Å. That took 2 steps for the saddle.", "Of 5 candidate hops, the potential has a finished band for each. With no correction for the cell's size, it has the limiting hop's top at 1.41 eV. The lowest hops that this calculation left to the potential are one from form A to form B, in which 2 atoms move together, by 3.28 and 1.82 Å, with its top at 1.63 eV; one from form B to form B, of 3.31 Å along a, at 2.08 eV; one from form B to form B, of 2.69 Å, at 2.09 eV.", "No barrier is given for all three directions, since the search in the learned potential found no path in all three directions among the hops of up to 6.3 Å that it screened. It dropped 1 of those, for lying over about 5 eV halfway or for sliding to another resting place. Longer hops, and paths by way of any but the lowest few resting places, weren't tried.", "The search follows a limited number of forms and hops, and can miss a lower path. The limiting hop was first met as one leg of a longer hop's band.", "Fixed settings of the search for hops, unless a run says otherwise: BFGS relaxes the defect's forms to 0.015 eV/Å or for 150 steps, whichever comes first. Each hop is first relaxed halfway along, in up to 5 of the roomiest ways past the atoms in between. Only hops that may bear on a barrier, and a few more, get a band, by one of those ways. Another way gets one only if its middle lies below that band's top, so a lower way can be missed. A band starts with 5 to 9 images between its ends, and has springs of 1 eV/Å² and the improved tangent. FIRE moves it to 0.3 eV/Å or for 25 steps, and then, with its top image climbing and looser limits for the others, to 0.04 eV/Å or for 80 steps. A band that passes a resting place is split there. A top image that hasn't settled is then moved on its own, by BFGS. A hop is given up if its ends relax to other places, if over 0.12 eV/Å is left on its top image, or if an atom jumps over 2.2 Å between images. In a larger cell BFGS relaxes each form and saddle to 0.01 eV/Å or for 110 steps, with a saddle kept from moving along its band. Any band still running 120 minutes into the search is stopped, and so is any relaxation at 180 minutes. The finished bands in which one atom moves are also cut into legs, at each image that is lower than both its neighbours, and those whose images are up to about 2 Å apart are joined again by the crystal's symmetry. If they seem to cross the crystal over 0.05 eV lower than the whole hops do, the interstitial is dragged along each such leg, in steps of up to about 0.3 Å, with the atoms round it relaxed, and that starts a band of its own, with 5 to 11 images between its ends. Where that band joins two of the forms, it counts as a further hop, and DFT calculates every hop of a path that has one."]}, "run_times": {"this_property": ["The learned potential PET-MAD, relaxations and nudged elastic bands for an interstitial's hops, then single points of the smaller cell in PET-OMat (91 atoms, at least 2 paths, minima and saddles relaxed again with 271 atoms): 2.0 h on 16 vCPUs (AMD EPYC).", "The learned potential PET-MAD, dragging the interstitial along a leg of an earlier band, and that leg's own nudged elastic band (91 atoms): 5.2 min on 4 vCPUs (AMD EPYC).", "The learned potential PET-MAD, relaxations of a leg's saddle and the lowest form, in the supercell and the larger cell, then single points of the smaller cell in PET-OMat (91 atoms): 47 s on 4 vCPUs (Intel Xeon).", "The learned potential PET-OMat, relaxations and nudged elastic bands for an interstitial's hops, then single points of the smaller cell in PET-MAD (91 atoms, at least 4 paths, minima and saddles relaxed again with 271 atoms): 35 min on 16 vCPUs (AMD EPYC).", "The learned potential PET-OMat, dragging the interstitial along a leg of an earlier band, and that leg's own nudged elastic band (91 atoms): 3.2 min on 4 vCPUs (AMD EPYC).", "The learned potential PET-OMat, relaxations of a leg's saddle and the lowest form, in the supercell and the larger cell, then single points of the smaller cell in PET-MAD (91 atoms): 34 s on 4 vCPUs (Intel Xeon).", "The learned potential PET-OMat, finite-difference Hessian to precondition DFT's steps, 3 runs (91 atoms): 47 to 88 s each on 4 vCPUs, summing to 3.7 min.", "r²SCAN single point, 6 runs (91 atoms, 72 k-points): 75 s to 5.0 min each on 16 vCPUs, summing to 16 min.", "Together these used 47 vCPU-hours."]}}